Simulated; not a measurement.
{"formula": "CuGa2AsSe2", "space_group": "I-4m2", "property": "effective masses", "method": {"name": "r²SCAN without spin–orbit coupling or phonons, as the bare bands' conductivity masses, averaged over each edge's carriers at 300 K", "program": "The DFT code and BoltzTraP2 26.3.1"}, "notes": ["A carrier's mass is the harmonic mean over directions.", "The distance to the next band is the least at one k-point, among the states within 0.1 eV of the edge.", "A density-of-states mass gives the effective density of states at 300 K, and can lie under the conductivity mass where a band isn't parabolic.", "Spin–orbit coupling splits a degenerate valence top, and can make the holes' density-of-states mass lighter.", "The remaining notes are on the crystal's structure and ground state.", "r²SCAN puts Cu's and Ag's filled d levels too high, so such a compound's gap is typically 0.6 to 1.1 eV too narrow, and can close."], "caution": "Some of these results are doubtful; see the notes after them.", "values": {"electron_mass_mₑ": 0.061, "electron_masses_by_direction_mₑ": {"in the ab plane": 0.056, "along c": 0.076}, "electron_density_of_states_mass_mₑ": 0.051, "effective_density_of_conduction_states_at_300_K_per_cm3": 2.9e+17, "conduction_bottom_at": "Γ", "distance_to_the_next_conduction_band_eV": 1.53, "hole_mass_mₑ": 0.57, "hole_masses_by_direction_mₑ": {"in the ab plane": 0.51, "along c": 0.73}, "hole_density_of_states_mass_mₑ": 1.3, "effective_density_of_valence_states_at_300_K_per_cm3": 3.6e+19, "valence_top_at": "Γ", "distance_to_the_next_valence_band_eV": 0.0}, "structure": {"cell": {"a": 3.963, "c": 16.922}, "sites": [["Cu", "2a", 0, 0, 0], ["Ga", "4e", 0, 0, 0.3338], ["As", "2c", 0, 0.5, 0.25], ["Se", "4f", 0, 0.5, 0.5803]], "relaxed_in": "r²SCAN", "starting_structure": "a calculated one, made by putting other elements into a structure from the Materials Project or the Crystallography Open Database and relaxing it with the learned potential PET-OMat"}, "ground_state": {"method": "r²SCAN", "program": "dft", "energy_above_hull_meV_per_atom": 12, "magnetic_order": "none"}, "notes_on_the_results": {"notes": ["Two bands meet at the valence top.", "The gap of these bands, 0.19 eV, is well under HSE06's with spin–orbit coupling, 0.81, so a light band's mass is probably too light."], "on_the_method": {"known_error": "These bands' gap is far from HSE06's, which our tests don't cover, and a light band's mass can then be off by a factor of two or more."}}, "run_times": {"this_property": ["r²SCAN single point with band energies, 4 runs (6 atoms, 243 k-points): from 28 s (bands at 60 k-points) to 63 s (bands at 251 k-points) on 4 vCPUs, summing to 2.9 min.", "r²SCAN single point with band energies, 2 runs (6 atoms, 243 k-points, bands at 320 k-points): 8 to 15 s each on 16 vCPUs.", "BoltzTraP2, band interpolation and Boltzmann transport (6 atoms, 4 bands, 702 irreducible k-points): 32 s on 4 vCPUs (AMD EPYC).", "Together these used 20 vCPU-minutes."]}}